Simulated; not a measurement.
{"formula": "Ag2GeTeS2", "space_group": "Imm2", "property": "point defect", "of": {"defect": "S vacancy"}, "method": {"name": "DD-RSH-CAM supercell at one k-point, with the atoms held where r²SCAN+rVV10 left them after a search in PBEsol, and corrected for its size", "program": "VASP 6.6.1, with our DFT code for the band gap and the permittivities, and pydefect 0.10.1 for the correction", "known_error": "Seven anion vacancies' levels were 0.2 eV from measured ones on average."}, "notes": ["Those differ slightly, which adds to the error of any difference between the runs, and can by itself fail a check.", "The remaining notes are on the crystal's structure and ground state.", "r²SCAN+rVV10 puts Cu's and Ag's filled d levels too high, so such a compound's gap is typically 0.6 to 1.1 eV too narrow, and can close."], "caution": "Some of these results are doubtful; see the notes after them.", "structure": {"cell": {"a": 4.113, "b": 11.938, "c": 6.065}, "sites": [["Ag", "4d", 0, 0.3204, 0], ["Ge", "2a", 0, 0, 0.0779], ["Te", "2b", 0, 0.5, 0.3006], ["S", "4d", 0, 0.1577, 0.2643]], "relaxed_in": "r²SCAN+rVV10", "starting_structure": "a calculated one, made by putting other elements into a structure from the Materials Project or the Crystallography Open Database and relaxing it with the learned potential PET-OMat"}, "values": {"host_band_gap_eV": 1.26, "stable_charges": [0], "further_charges_may_be_stable": true, "transition_levels": []}, "ground_state": {"method": "r²SCAN+rVV10", "program": "our DFT code", "energy_above_hull_meV_per_atom": 37, "magnetic_order": "none"}, "notes_on_the_results": {"notes": ["Charges from +2 to 0 were calculated, in a supercell of 48 atoms whose images lie 10.2 Å apart. There, at one mean-value k-point, away from Γ, VASP relaxed six defect structures with PBEsol, and then, with r²SCAN+rVV10, the best at each charge that the defect held. A relaxation stops, often at its first step in the second functional, once it is predicted to gain under 4 meV more in the first or 8 meV in the second, and that gain is counted. One that runs out of steps may have up to 50 meV left. The size correction (after Kumagai and Oba) uses a static permittivity of 9.9 to 12.3 by axis, from our DFT code's perturbation theory with r²SCAN. That functional gives this crystal a direct gap of only 0.42 eV, so the permittivity is a rough one, from a coarse k-mesh that avoids the points of high symmetry.", "VASP then ran DD-RSH-CAM on one of the defect's structures and on the perfect cell, with the atoms held. Those are the states that were stable in r²SCAN or might become so, and the hybrid hasn't tested any other charge. The valence-band top is the perfect cell's highest level, moved by r²SCAN's step from its k-point to the true top, and the gap of 1.3 eV is DD-RSH-CAM's by our DFT code. These values leave out spin–orbit coupling, which hardly changes the ground state's gap. DD-RSH-CAM's share of exact exchange falls from 100% at short range to 11% at long range, which is the inverse of the crystal's electronic permittivity, and is half way between at 0.4 Å.", "The defect is neutral at every Fermi level, with no level found in the gap. No positive state was found to be stable in the gap. No negative state was found to be stable in the gap.", "Counting from the valence-band top, the study from r²SCAN+rVV10's energies, in HSE06's gap of 1.0 eV, has no level in the gap.", "At a charge of 0, its nearest Ge (at first 2.20 Å away) moves about 0.5 Å inwards, and its 3 nearest Ag (at first 2.52 Å away) move about 0.5 Å outwards.", "No run was made at a negative charge, since the search stops where PBEsol shows no level of the defect's own for more electrons, so such a state isn't ruled out."]}, "run_times": {"this_property": ["Our DFT code, r²SCAN DFPT permittivity and Born charges with their ground state (6 atoms, 240 k-points, further k-points of its own for the field's response): 43 s on 16 vCPUs (AMD EPYC).", "Our DFT code, RPA@r²SCAN dielectric matrix at one q-point with its ground state (6 atoms, 9 k-points, 1,337 empty bands, 150 eV screening cutoff): 44 s on 16 vCPUs (AMD EPYC).", "Our DFT code, DD-RSH-CAM single point (6 atoms, 135 k-points): 61 s on 16 vCPUs (AMD EPYC).", "Our DFT code, DD-RSH-CAM's screened stand-in single point with band energies (6 atoms, 135 k-points, bands at 1 k-point): 77 s on 16 vCPUs (AMD EPYC).", "Our DFT code, r²SCAN single point, 2 runs (6 atoms): 9 s (64 k-points) and 15 s (240 k-points) on 4 vCPUs (AMD EPYC).", "Our DFT code, r²SCAN single point with band energies, 2 runs (6 atoms, 144 k-points): 9 s (bands at 4 k-points) and 29 s (bands at 162 k-points) on 4 vCPUs (AMD EPYC).", "Our DFT code, HSE06 single point with band energies (6 atoms, 135 k-points, bands at 1 k-point): 70 s on 16 vCPUs (AMD EPYC).", "Our DFT code, HSE06 single point (6 atoms, 135 k-points): 60 s on 16 vCPUs (AMD EPYC).", "Our DFT code, r²SCAN single point with band energies (6 atoms, 135 k-points, bands at 4 k-points): 11 s on 4 vCPUs (Intel Xeon 6975P-C).", "Our DFT code, r²SCAN DFPT permittivity and Born charges with their ground state (6 atoms, 48 k-points): 1.7 min on 4 vCPUs (AMD EPYC).", "Our DFT code, r²SCAN DFPT Γ-point phonons with their ground state (6 atoms, 48 k-points): 5.9 min on 4 vCPUs (AMD EPYC 9R45).", "pydefect, finite-size charge corrections, 3 runs: 2 s each on 4 vCPUs (AMD EPYC), summing to 6 s.", "Its runs, timed or not, include those on the perfect crystal, and the semilocal search for the defect's structures."]}}